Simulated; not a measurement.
{"formula": "Sr2ZnO3", "space_group": "Pnma", "property": "relaxed structure and formation energy", "method": {"name": "r²SCAN", "program": "dft", "known_error": "On oxides and halides in our tests, it missed measured formation enthalpies by 0.07 eV per atom and volumes by 1% on average. Its competing phases and elements may have used any of our builds. Put on one zero, their energies agreed within 0.13 meV per atom in nine of ten, but about one magnetic run in fifty ended in another state."}, "notes": ["A learned potential took the relaxation's first steps, and DFT finished it. No distortion of lower symmetry was looked for, except any that an order of spins or orbitals brings, so the crystal may be unstable against one.", "The hull is built from a list of measured and predicted phases of these elements, in the same method. Most of those were relaxed by a learned potential and then loosely by DFT, which in a few left the potential's cell as it was.", "A label such as Sr1 counts that element's sites, in the structure's order.", "The formation energy is relative to fcc Sr (ferromagnetic in r²SCAN, unlike the real metal; the moments lower that metal by about 8 meV per Sr atom), hcp Zn and O₂ molecules.", "The gap in r²SCAN is typically 20 to 30% too narrow, by our tests."], "caution": "Some of these results are doubtful; see the notes after them.", "structure": {"cell": {"a": 7.222, "b": 3.485, "c": 13.917}, "sites": [["Sr", "4c", 0.0912, 0.25, 0.2175], ["Sr", "4c", 0.2196, 0.25, 0.9514], ["Zn", "4c", 0.1121, 0.25, 0.6248], ["O", "4c", 0.0197, 0.25, 0.4], ["O", "4c", 0.1655, 0.25, 0.7667], ["O", "4c", 0.363, 0.25, 0.5711]], "relaxed_in": "r²SCAN", "before_relaxation": {"source": "a guess, made by putting other elements into another crystal's structure, and relaxing or resizing it with learned potentials", "space_group": "Pnma", "cell": {"a": 7.224, "b": 3.479, "c": 13.914}, "sites": [["Sr", "4c", 0.0928, 0.25, 0.2175], ["Sr", "4c", 0.2177, 0.25, 0.9507], ["Zn", "4c", 0.1112, 0.25, 0.6242], ["O", "4c", 0.0195, 0.25, 0.4], ["O", "4c", 0.1641, 0.25, 0.7664], ["O", "4c", 0.3624, 0.25, 0.5711]]}}, "values": {"formation_energy_eV_per_atom": -2.534, "energy_above_hull_meV_per_atom": 6, "cohesive_energy_eV_per_atom": 4.8, "band_gap_eV": 3.29, "gap_is_direct": true, "least_direct_gap_eV": 3.29, "density_g_per_cm3": 5.47, "volume_Å3_per_atom": 14.6, "magnetic_order": "none", "dimensions_of_bonding": 3, "is_polar": false, "nearest_neighbours_Å": {"Zn–O": 1.96, "Sr–O": 2.48}, "neighbours": {"Sr1": "7 O at 2.55 to 2.70 Å [1 more O at 3.50 Å]", "Sr2": "7 O (6 at 2.48 to 2.66 and 1 at 3.00 Å)", "Zn": "4 O (1 at 1.96, 1 at 2.01 and 2 at 2.02 Å) [ZnO₄ tetrahedron, angles 101 to 120°]", "O1": "2 Zn at 2.02 Å (120° apart) and 4 Sr (1 at 2.59, 2 at 2.66 and 1 at 3.00 Å)", "O2": "1 Zn at 2.01 Å and 5 Sr (2 at 2.55, 2 at 2.57 and 1 at 2.60 Å)", "O3": "1 Zn at 1.96 Å and 5 Sr (2 at 2.48, 1 at 2.59 and 2 at 2.70 Å)"}, "shortest_distances_of_other_pairs_Å": {"Sr–Zn": 3.03, "Sr–Sr": 3.49, "Zn–Zn": 3.49}, "lowest_mixture_of_other_formulas": [{"formula": "SrZnO2", "space_group": "Pnma", "share_of_atoms": 0.667, "formation_energy_eV_per_atom": -2.323, "structure_is_from": "the Materials Project"}, {"formula": "SrO", "space_group": "Fm-3m", "share_of_atoms": 0.333, "formation_energy_eV_per_atom": -2.976, "structure_is_from": "the Materials Project"}], "energy_above_that_mixture_meV_per_atom": 6}, "notes_on_the_results": {"notes": ["Through its 7 O, Sr1 shares faces with 2 Sr, edges with 7 Sr and 4 Zn, and corners with 7 Sr. Through its 7 O, Sr2 shares edges with 11 Sr and 3 Zn, and corners with 3 Sr and 4 Zn. Through its 4 O, Zn shares edges with 7 Sr, and corners with 4 Sr and 2 Zn (Zn–O–Zn 120°).", "Another structure of this formula, one built by analogy with a form of Ba₂ZnO₃, in space group C2/c, lies 4 meV per atom above the crystal, which counts as a tie, and its volume is about 3% larger.", "The relaxed crystal is itself among the listed phases, one built by analogy with a form of Sr₂ZnS₃.", "No moments survive from a start with parallel spins.", "The band gap is direct, at Γ."]}, "run_times": {"relaxation_and_ground_state": ["The learned potential PET-MAD, first guess at the structure, which DFT may not use (24 atoms): 9 s on 4 vCPUs (Intel Xeon).", "r²SCAN single point, 2 runs (24 atoms): 14 s (30 k-points, spin-polarised) and 27 s (112 k-points) on 4 vCPUs (AMD EPYC).", "r²SCAN relaxation (24 atoms, 30 k-points, 5 steps): 9 s on 16 vCPUs (AMD EPYC).", "r²SCAN single point with band energies (24 atoms, 30 k-points, bands at 52 k-points): 9 s on 16 vCPUs (AMD EPYC).", "r²SCAN single point with band energies (24 atoms, 30 k-points, bands at 4 k-points): 13 s on 4 vCPUs (AMD EPYC).", "Together these used 9.0 vCPU-minutes."]}}